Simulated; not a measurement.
{"formula": "Rb6Sn5I6F10", "space_group": "C2/m", "property": "electric field gradients and quadrupole couplings", "method": {"name": "r²SCAN+rVV10", "program": "dft", "known_error": "In our tests on 74 crystals, 83 quadrupole couplings of various elements lay typically 10% from the measured ones, and within 25% four times in five, though small ones can be far off."}, "notes": ["The gradients are for atoms at rest. Vzz is the tensor's principal value of largest size. A coupling is the size of eQVzz/h, for the isotope's tabulated quadrupole moment Q (Stone, IAEA, INDC(NDS)-0833, 2021). A site's number counts its element's sites in the structure's order.", "Spin–orbit coupling is left out, which can move the gradients at and beside Sn and I. In our tests it moved some heavy elements' by next to nothing, and Bi's in Bi₂Se₃ by over half.", "The remaining notes are on the crystal's structure and ground state.", "The gap of a halide in r²SCAN+rVV10 is typically 25 to 35% too narrow, by our tests.", "With spin–orbit coupling a gap in r²SCAN+rVV10 is usually too narrow, so it needn't be nearer the real one than the gap without."], "caution": "Some of these results are doubtful; see the notes after them.", "values": {"sites": {"Rb1": {"Vzz_1e21_V_per_m2": 3.55, "asymmetry": 0.64, "isotope": "87Rb", "quadrupole_coupling_size_MHz": 11.4, "highest_NQR_line_MHz": 6.1}, "Rb2": {"Vzz_1e21_V_per_m2": 2.05, "asymmetry": 0.57, "isotope": "87Rb", "quadrupole_coupling_size_MHz": 6.63, "highest_NQR_line_MHz": 3.49}, "Rb3": {"Vzz_1e21_V_per_m2": 4.74, "asymmetry": 0.54, "isotope": "87Rb", "quadrupole_coupling_size_MHz": 15.3, "highest_NQR_line_MHz": 8.02}, "Sn1": {"Vzz_1e21_V_per_m2": 1.69, "asymmetry": 0.81}, "Sn2": {"Vzz_1e21_V_per_m2": -24.0, "asymmetry": 0.37}, "Sn3": {"Vzz_1e21_V_per_m2": -24.1, "asymmetry": 0.42}, "I1": {"Vzz_1e21_V_per_m2": 38.4, "asymmetry": 0.07, "Vzz_axis": "along b (towards a neighbouring Sn)", "isotope": "127I", "quadrupole_coupling_size_MHz": 639, "highest_NQR_line_MHz": 191}, "I2": {"Vzz_1e21_V_per_m2": 14.4, "asymmetry": 0.28, "Vzz_axis": "towards a neighbouring Sn", "isotope": "127I", "quadrupole_coupling_size_MHz": 240, "highest_NQR_line_MHz": 71.0}, "I3": {"Vzz_1e21_V_per_m2": 17.6, "asymmetry": 0.23, "Vzz_axis": "along c (towards a neighbouring Sn)", "isotope": "127I", "quadrupole_coupling_size_MHz": 293, "highest_NQR_line_MHz": 87.1}, "I4": {"Vzz_1e21_V_per_m2": 17.8, "asymmetry": 0.17, "Vzz_axis": "along a", "isotope": "127I", "quadrupole_coupling_size_MHz": 296, "highest_NQR_line_MHz": 88.3}, "F1": {"Vzz_1e21_V_per_m2": 8.4, "asymmetry": 0.09}, "F2": {"Vzz_1e21_V_per_m2": 7.54, "asymmetry": 0.16}, "F3": {"Vzz_1e21_V_per_m2": 7.65, "asymmetry": 0.12}}}, "structure": {"cell": {"a": 20.319, "b": 6.372, "c": 12.493, "beta": 108.79}, "sites": [["Rb", "4i", 0.1089, 0, 0.5678], ["Rb", "4i", 0.2404, 0, 0.3624], ["Rb", "4i", 0.3921, 0, 0.1793], ["Sn", "2a", 0, 0, 0], ["Sn", "4i", 0.2592, 0, 0.8528], ["Sn", "4i", 0.3913, 0, 0.6596], ["I", "2b", 0, 0.5, 0], ["I", "2d", 0, 0.5, 0.5], ["I", "4i", 0.0116, 0, 0.2575], ["I", "4i", 0.1609, 0, 0.0422], ["F", "4i", 0.2958, 0, 0.7093], ["F", "8j", 0.1648, 0.2829, 0.4555], ["F", "8j", 0.1908, 0.2194, 0.757]], "relaxed_in": "r²SCAN+rVV10", "starting_structure": "a calculated one from the Materials Cloud three-dimensional crystals database, as copied in the data set Massive Atomic Diversity"}, "ground_state": {"method": "r²SCAN+rVV10", "program": "dft", "energy_above_hull_meV_per_atom": 0, "magnetic_order": "none"}, "notes_on_the_results": {"notes": ["By Löwdin's projections, I1's p orbital along the axis of Vzz holds 1.59 electrons, and the two across it 1.91 each on average; I3's p orbital along the axis of Vzz holds 1.73 electrons, and the two across it 1.88 each on average; I4's p orbital along the axis of Vzz holds 1.69 electrons, and the two across it 1.85 each on average. These counts move charge from anions to cations, so they compare only between sites with like neighbours, and to about 0.03 electron. In our tests such counts followed large changes of a gradient, but not always those of about 10%.", "Where the asymmetry is near 1, Vzz's sign and axis say little.", "The remaining notes are on the crystal's structure and ground state.", "The ground state's band edges weren't searched for again with spin–orbit coupling, so its gap with that may be too wide."]}, "run_times": {"this_property": ["r²SCAN+rVV10 single point with electric field gradients (27 atoms, 60 k-points): 21 s on 16 vCPUs (AMD EPYC).", "r²SCAN+rVV10 single point (27 atoms, 60 k-points): 42 s on 16 vCPUs (AMD EPYC).", "Together these used 17 vCPU-minutes."]}}